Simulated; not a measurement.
{"formula": "Mg2B2O5", "space_group": "P-1", "property": "lattice thermal conductivity", "of": {"temperature_K": 600}, "method": {"name": "the phonons' Boltzmann equation with three-phonon, four-phonon and isotope scattering, and wave-like tunnelling between branches, on forces from r²SCAN", "program": "The DFT code, phono3py 4.13 and FourPhonon 1.3, with our own scripts for the force constants", "known_error": "In our test of r²SCAN near 300 K on 44 crystals that are bonded in three dimensions, it lay typically 13% above single crystals' measured values and 50% above polycrystals', and one in ten was off by a factor of 2."}, "notes": ["The conductivity is a mean over directions, for the perfect lattice as it is at 0 K, whether or not that survives to this temperature.", "The force constants were fitted to the forces in 142 randomly displaced supercells, with Born charges found by perturbation theory with r²SCAN.", "The strongest bonds set the cubic forces' share, which says little of a loosely held atom.", "The carriers' medians are weighted by the heat that each mode carries, and that of the free path needn't be the product of the other two. These medians follow whichever modes still carry the heat, so more scattering can raise them.", "Branches are counted from the lowest at each wavevector.", "The phonons' mesh has 385 wavevectors, and a listed mode's share of the heat is that of all its equivalent wavevectors together. The modes nearest Γ also stand for the longer waves that the mesh misses, so their shares, and those of the lowest frequencies, depend on the mesh.", "Tunnelling between branches is in the conductivity, and is left out of the shares of the heat and of the medians.", "The grains' walls are taken to scatter every phonon. The values by axis within one grain have the bulk crystal's tunnelling.", "An element's sites are numbered in the order in which the structure lists them.", "Wavevectors q are in the reciprocal axes of the conventional cell.", "The remaining notes are on the crystal's structure and ground state.", "The gap in r²SCAN is typically 20 to 30% too narrow, by our tests."], "structure": {"cell": {"a": 3.111, "b": 6.162, "c": 9.202, "alpha": 104.43, "beta": 90.26, "gamma": 92.08}, "sites": [["Mg", "2i", 0.2313, 0.2098, 0.3543], ["Mg", "2i", 0.2657, 0.6271, 0.8973], ["B", "2i", 0.1644, 0.1205, 0.8308], ["B", "2i", 0.1995, 0.6817, 0.3569], ["O", "2i", 0.0632, 0.8618, 0.3001], ["O", "2i", 0.2357, 0.3042, 0.9466], ["O", "2i", 0.2416, 0.4775, 0.2583], ["O", "2i", 0.2708, 0.7249, 0.5053], ["O", "2i", 0.2771, 0.9069, 0.8197]], "relaxed_in": "r²SCAN", "starting_structure": "a measured one from the Crystallography Open Database"}, "values": {"conductivity_W_per_m_K": 5.5, "conductivity_by_axis_W_per_m_K": {"a": 5.9, "b": 5.4, "c": 5.2}, "principal_conductivities_W_per_m_K": [4.4, 5.7, 6.5], "isotopically_pure_conductivity_W_per_m_K": 5.7, "conductivity_in_100_nm_grains_W_per_m_K": 4.6, "conductivity_by_axis_within_one_100_nm_grain_W_per_m_K": {"a": 5.1, "b": 4.5, "c": 4.1}, "frequency_below_which_heat_is_carried_in_100_nm_grains_cm-1": {"50%": 126, "90%": 343}, "percent_of_heat_by_the_lowest_three_branches_in_100_nm_grains": 60, "lattice_thermal_diffusivity_mm2_per_s": 1.5, "isochoric_heat_capacity_MJ_per_m3_K": 3.64, "heat_carriers": {"median_free_path_nm": 14, "median_speed_km_per_s": 4.5, "median_lifetime_ps": 2.6, "percent_of_heat_capacity_that_carries_half_the_heat": 0.78}, "frequency_below_which_heat_is_carried_cm-1": {"50%": 107, "90%": 304}, "percent_of_heat_by_frequency_cm-1": {"0 to 50": 11, "50 to 100": 36, "100 to 150": 21, "150 to 200": 11, "200 to 250": 7, "250 to 300": 4, "300 to 350": 3, "350 to 400": 2, "400 to 450": 1, "over 450": 5}, "percent_of_heat_by_branch": {"1": 22, "2": 27, "3": 18, "4": 6, "5": 3, "6": 2, "7 to 54": 22}, "modes_that_carry_the_most_heat": [{"branch": 3, "at": "q = (0, 0, 1/5)", "equivalent_wavevectors": 2, "frequency_cm-1": 72, "speed_km_per_s": 9.5, "lifetime_ps": 9.3, "percent_of_heat": 3.5}, {"branch": 2, "at": "q = (0, 0, 1/5)", "equivalent_wavevectors": 2, "frequency_cm-1": 42, "speed_km_per_s": 5.7, "lifetime_ps": 20, "percent_of_heat": 2.7}, {"branch": 2, "at": "q = (1/11, 0, 1/5)", "equivalent_wavevectors": 2, "frequency_cm-1": 67, "speed_km_per_s": 5.6, "lifetime_ps": 18, "percent_of_heat": 2.6}, {"branch": 2, "at": "q = (1/11, 0, −1/5)", "equivalent_wavevectors": 2, "frequency_cm-1": 59, "speed_km_per_s": 5.2, "lifetime_ps": 19, "percent_of_heat": 2.4}, {"branch": 2, "at": "q = (0, 1/7, 0)", "equivalent_wavevectors": 2, "frequency_cm-1": 48, "speed_km_per_s": 6.1, "lifetime_ps": 12, "percent_of_heat": 2.0}, {"branch": 1, "at": "q = (1/11, 0, −1/5)", "equivalent_wavevectors": 2, "frequency_cm-1": 52, "speed_km_per_s": 5.0, "lifetime_ps": 17, "percent_of_heat": 2.0}, {"branch": 1, "at": "q = (0, 1/7, 0)", "equivalent_wavevectors": 2, "frequency_cm-1": 29, "speed_km_per_s": 3.8, "lifetime_ps": 29, "percent_of_heat": 1.9}, {"branch": 3, "at": "q = (0, 1/7, 0)", "equivalent_wavevectors": 2, "frequency_cm-1": 82, "speed_km_per_s": 10, "lifetime_ps": 3.7, "percent_of_heat": 1.7}], "heat_capacity_weighted_anharmonic_linewidth_percent_of_frequency": 3.0, "cubic_forces_at_classical_thermal_displacements_percent_of_harmonic": 19, "four_phonon_percent_of_heat_carrying_phonons_scattering": 15, "tunnelling_percent_of_conductivity": 16}, "ground_state": {"method": "r²SCAN", "program": "dft", "energy_above_hull_meV_per_atom": 0, "magnetic_order": "none"}, "notes_on_the_results": {"notes": ["The direction of the lowest principal value lies 46° from c.", "The conductivity would be 17% higher without four-phonon scattering, and 1% lower in the relaxation-time approximation.", "Our own correction for the longest sound waves, which phono3py's mesh samples poorly, gives 12% of the conductivity.", "Tunnelling isn't calculated again for the mean values without four-phonon scattering, with one isotope of each element and in grains, but is held at 0.88 W/(m K).", "By the fitted force constants, the lowest optical mode at Γ is 125 cm⁻¹, moving the atoms mostly along a, with 63% of its kinetic energy on O (20% on O1 and 17% on O5) and 31% on Mg (26% on Mg1); and the lowest mode of the waves that double the cell, at q = (0, 0, 1/2), is 62 cm⁻¹, with 57% of its kinetic energy on O (15% on O2 and 14% on O5), 32% on Mg (22% on Mg2) and 11% on B.", "A separate calculation of its harmonic spectrum, by frozen waves, found no imaginary mode at its own wavevectors."]}, "run_times": {"this_property": ["Drawing of randomly displaced supercells: 4 s on 4 vCPUs (AMD EPYC).", "r²SCAN single point, 50 runs: from 11 s (72 atoms, 4 k-points) to 24 s (54 atoms, 2×2×2 k-mesh) on 4 vCPUs (AMD EPYC), summing to 14 min.", "r²SCAN single point, 96 runs: from 7 s to 24 s (both of those: 72 atoms, 2×2×2 k-mesh) on 16 vCPUs (AMD EPYC), summing to 18 min.", "r²SCAN DFPT permittivity and Born charges with their ground state (18 atoms, 60 k-points, further k-points of its own for the field's response): 15 s on 16 vCPUs (AMD EPYC).", "phono3py and FourPhonon, phonon Boltzmann transport with three-phonon scattering and randomly sampled four-phonon processes, after a fit of force constants to given forces (18 atoms, 385 three-phonon q-points): 18 min on 16 vCPUs (AMD EPYC).", "Together these used 11 vCPU-hours."]}}